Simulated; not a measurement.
{"formula": "WGaAl4", "space_group": "P6_322", "property": "optical response and colour of a metal", "method": {"name": "r²SCAN", "program": "dft", "known_error": "In our tests on 21 metals, its reflectance near 633 nm missed the measured one by 4 percentage points in the median, but by 19 to 28 in copper, TiN and AuAl₂, and in an earlier test by 38 in VN."}, "notes": ["The spectrum is that of independent particles, without local fields or spin–orbit coupling. The free electrons' damping isn't calculated, but taken as 0.1 eV. The transitions between bands are smeared by 0.1 eV, and their lifetimes, which would smooth peaks and dips, are left out.", "A reflectance is a flat surface's at normal incidence, and the colour is that of its mirror reflection in daylight. They and ε are means over polarisations. The film is free-standing and has that mean ε, and the sunlight is AM1.5G. The sphere is far smaller than the wavelength, and a value for a range is a mean over photon energy. The dip is the lowest clear local minimum from 390 to 750 nm, and its place is only rough.", "The lowest plasmon is taken as the first energy at which ε₁ rises through zero with an ε₂ under 2, or under 5 if that zero is sharp. The strongest peak of energy loss can lie far higher. Over 8 eV ε₁ often grazes zero, so the plasmon can be many eV wide, and another zero could have counted. Its energy hasn't been tested against measurement."], "structure": {"cell": {"a": 4.891, "c": 8.755}, "sites": [["W", "2c", "1/3", "2/3", 0.25], ["Ga", "2d", "1/3", "2/3", 0.75], ["Al", "2b", 0, 0, 0.25], ["Al", "6g", 0.6622, 0, 0]], "relaxed_in": "r²SCAN", "starting_structure": "a calculated one, made by putting other elements into a structure from the Materials Project or the Crystallography Open Database and relaxing it with the learned potential PET-OMat"}, "values": {"unscreened_plasma_energy_of_free_electrons_eV": 3.96, "least_unscreened_plasma_energy_over_polarisations_eV": 3.53, "polarisation_of_plasmon_and_onset": "across c", "lowest_plasmon_eV": 17.91, "interband_onset_eV": null, "reflectance_percent": {"450 nm": 57, "550 nm": 59, "633 nm": 54, "650 nm": 54}, "permittivity_at_633_nm": {"ε1": 22, "ε2": 28}, "dip_in_reflectance": {"wavelength_nm": 430, "reflectance_percent": 56}, "interband_ε2": {"0.5 eV": 15, "0.75 eV": 17, "1 eV": 24, "1.25 eV": 21, "1.5 eV": 31, "2 eV": 29, "3 eV": 28, "5 eV": 17}, "colour_CIELAB": {"L*": 81, "a*": -4, "b*": 1, "C*": 4}, "sunlight_absorbed_by_an_opaque_piece_percent": 45, "daylight_through_a_10_nm_film_percent": 12, "width_of_hyperbolic_range_eV": 0.0, "absorption_of_a_small_sphere_in_water_um2_per_um3": {"400 to 700 nm": 6.7, "700 to 1350 nm": 3.2}, "mean_interband_ε2_from_800_to_2500_nm": 22}, "ground_state": {"method": "r²SCAN", "program": "dft", "energy_above_hull_meV_per_atom": 33, "magnetic_order": "none"}, "notes_on_the_results": {"notes": ["The free electrons' plasma energy is 3.96 eV (4.2 across c and 3.5 along c). The plasmon is given for light polarised across c, where the crystal conducts best. That polarisation's ε₁ first rises through zero at 0.74 eV, but with an ε₂ of 20 that is too damped to count as a plasmon. The lowest zero that is sharp, or has little loss, is the plasmon at 17.91 eV.", "Up to 8 eV, the mean ε₂ of the transitions between bands has local peaks of 31 at 1.5 eV and 36 at 2.2 eV. For light polarised across c, the ε₂ of the transitions between bands is already over 1 at 0.3 eV, the lowest energy that is looked at, so no onset is given. A clear window, in which it stays under 1 just above the plasmon, is looked for only where the plasmon lies under 5 eV.", "At 633 nm, depending on the polarisation, it reflects 52% across c and 59% along c, a contrast of 8 points by the unrounded values.", "The absorption of a small sphere of it in water has no strong, clear peak between 0.5 and 5 eV, but rises to 26 μm² per μm³ by 5 eV. The sphere's plasmon needs ε₁ near −3.5 and a small ε₂.", "From 2.22 eV to 2.85 eV, ε₁ is negative for one polarisation and positive for another, and that is the widest of several such stretches. But to count as hyperbolic it has to be larger in size than ε₂ in both, and no such range is 0.05 eV wide. Within that stretch it comes nearest at 2.40 eV, where ε is 18 + 30i across c and −12 + 34i along c."]}, "run_times": {"this_property": ["r²SCAN single point with independent-particle optics (12 atoms, 405 k-points, 106 bands, k·p interpolation between the k-points): 81 s on 4 vCPUs (AMD EPYC)."]}}